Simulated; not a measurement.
{"formula": "SrSiO3", "space_group": "Pm-3m", "property": "point defect", "of": {"defect": "F on O's site"}, "method": {"name": "HSE06 supercell at one k-point, with the atoms held where r²SCAN left them after a search in PBEsol, and corrected for its size", "program": "VASP 6.6.1, with our DFT code for the band gap and the permittivities, and pydefect 0.10.1 for the correction"}, "notes": ["Charges from +1 to −1 were calculated, in a supercell of 80 atoms whose images lie 10.3 Å apart. There, at one mean-value k-point, away from Γ, VASP relaxed eight defect structures with PBEsol, and then, with r²SCAN, the best at each charge that the defect held. A relaxation stops, often at its first step in the second functional, once it is predicted to gain under 4 meV more in the first or 8 meV in the second, and that gain is counted. One that runs out of steps may have up to 50 meV left. The size correction (after Kumagai and Oba) uses a static permittivity of 21.", "Only the nearest neighbours are listed, so longer bonds may be left out.", "The remaining notes are on the crystal's structure and ground state.", "The gap in r²SCAN is typically 20 to 30% too narrow, by our tests."], "caution": "Some of these results are doubtful; see the notes after them.", "values": {"host_band_gap_eV": 4.71, "stable_charges": [1, 0], "further_charges_may_be_stable": true, "transition_levels": [{"charges": "+1/0", "above_valence_band_eV": 4.7, "below_conduction_band_eV": 0.01, "kind": "shallow donor"}]}, "structure": {"cell": {"a": 3.658}, "sites": [["Sr", "1a", 0, 0, 0], ["Si", "1b", 0.5, 0.5, 0.5], ["O", "3c", 0, 0.5, 0.5]], "relaxed_in": "r²SCAN", "starting_structure": "a calculated one from the Materials Project"}, "ground_state": {"method": "r²SCAN", "program": "our DFT code", "energy_above_hull_meV_per_atom": 278, "magnetic_order": "none"}, "notes_on_the_results": {"notes": ["VASP then ran HSE06 on two of the defect's structures and on the perfect cell, with the atoms held. Those are the states that were stable in r²SCAN or might become so, and the hybrid hasn't tested any other charge. The valence-band top is the perfect cell's highest level, moved by r²SCAN's step from its k-point to the true top, and the gap of 4.7 eV is HSE06's by our DFT code.", "As the Fermi level rises through the gap, the defect's charge goes from +1 to 0. (+1/0) is shallow: no deeper state of its electron was found, and a hydrogen-like model with a calculated band mass of 0.34 free-electron masses binds it by roughly 0.011 eV. No negative state was found to be stable in the gap (but no starting structure put a second electron into the first one's distortion).", "Counting from the valence-band top, the study from r²SCAN's energies, in the same gap, has (+1/0) at 4.62 eV. That study's energy at a charge of 0 isn't plain r²SCAN's, whose self-interaction tends to spread a carrier. The trapped electron's energy is taken from its orbital, as calculated in the same structure without that carrier. Not all of that study's levels are settled.", "At a charge of +1, it has 2 Si at 1.98 to 2.07 Å and 4 Sr at 2.60 Å, where O had 2 Si at 1.83 Å and 4 Sr at 2.59 Å.", "At a charge of −1 the extra electrons spread widely from each of the search's usual starting structures that settled in PBEsol, whose conduction band lies too low. So two distorted starting structures were relaxed again at a k-point where that band lies 0.96 eV higher. The lowest structure that kept those electrons localised was relaxed in r²SCAN at the usual k-point, and kept them there too.", "A shallow level's depth isn't the hybrid's own, since the model takes its mass and permittivity from the study in r²SCAN. HSE06 often makes so wide a gap too narrow, by a few tenths of an eV or, in the widest, by over 2 eV, so levels may lie further from one edge or both than is given, and one just inside the true gap may be missed.", "The remaining notes are on the crystal's structure and ground state.", "The crystal lies 278 meV per atom above another structure of this formula, a measured one (COD 2006166) in space group C2/c."], "on_the_method": {"known_error": "Twenty donors' levels were 0.13 eV from measured ones on average, but the eight deeper than 0.1 eV were 0.3 off and the worst 1.2."}}, "run_times": {"this_property": ["Our DFT code, r²SCAN single point (5 atoms, 256 k-points): 5 s on 4 vCPUs (Intel Xeon Platinum 8259CL).", "Our DFT code, HSE06 single point with band energies (5 atoms, 5×5×5 k-mesh, bands at 1 k-point): 6 s on 16 vCPUs (AMD EPYC).", "Our DFT code, r²SCAN single point with band energies (5 atoms, 500 k-points, bands at 4 k-points): 5 s on 4 vCPUs (AMD EPYC).", "Our DFT code, r²SCAN DFPT Γ-point phonons, permittivity and Born charges with their ground state (5 atoms, 256 k-points, further k-points of its own for the field's response): 11 s on 4 vCPUs (AMD EPYC).", "pydefect, finite-size charge corrections, 12 runs: 2 s each on 4 vCPUs (Intel Xeon), summing to 24 s.", "Its runs, timed or not, include those on the perfect crystal, and the semilocal search for the defect's structures."]}}